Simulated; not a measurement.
{"formula": "CaLa2ZrO6", "space_group": "R-3", "property": "surface energy and band edges", "of": {"face": "(0 0 0 1)", "termination": "half a plane of Ca, with La at 0.97 Å beneath it as cut"}, "method": {"name": "r²SCAN on a slab", "program": "dft"}, "notes": ["The cut leaves half of one plane on each side, and a face that ends in a whole plane can have very different values.", "The cut breaks 19.3 La–O (2.71 Å) and 9.7 Ca–O (2.32 Å) bonds per nm², for the two new faces together.", "The slab is bare and stoichiometric. A learned potential (PET-OMat) chose its cut and starting positions, from which r²SCAN relaxed it, with its middle held.", "The remaining notes are on the crystal's structure and ground state.", "The gap in r²SCAN is typically 20 to 30% too narrow, by our tests."], "caution": "Some of these results are doubtful; see the notes after them.", "values": {"surface_energy_J_per_m2": null, "ionisation_energy_eV": null, "electron_affinity_eV": null}, "structure": {"cell": {"a": 5.985, "c": 14.381}, "sites": [["Ca", "3a", 0, 0, 0], ["La", "6c", 0, 0, 0.2661], ["Zr", "3b", 0, 0, 0.5], ["O", "18f", 0.04, 0.2999, 0.5868]], "relaxed_in": "r²SCAN", "starting_structure": "a calculated one from the Alexandria database", "slab": {"atoms": 100, "thickness_A": 24.0, "surface_cell": {"a": 5.99, "b": 10.37, "gamma": 90.0}}}, "ground_state": {"method": "r²SCAN", "program": "dft", "energy_above_hull_meV_per_atom": 39, "magnetic_order": "none"}, "notes_on_the_results": {"notes": ["More than 3.5 Å below the face, neighbouring atoms move 0.7 Å against each other as the slab relaxes, so it may no longer be a piece of this crystal. So its figures are unreliable, and none is given as a value."], "on_the_method": {"known_error": "None applies, since it gives no value."}}, "run_times": {"this_property": ["The learned potential PET-OMat, first guess at the structure, which DFT may not use (10 atoms): 10 s on 4 vCPUs (AMD EPYC).", "The learned potential PET-OMat, screening and relaxations of candidate slabs, 3 runs (at most 128 atoms): from 97 s (1 face) to 14 min (14 faces) on 16 vCPUs (AMD EPYC), summing to 18 min.", "r²SCAN relaxation in a fixed cell, 6 runs (6 k-points, cell with vacuum): from 14 s (40 atoms, 7 steps) to 2.2 min (100 atoms, 7 steps) on 16 vCPUs, summing to 5.6 min.", "r²SCAN single point, 7 runs (cell with vacuum): from 14 s (40 atoms, 6 k-points) to 79 s (100 atoms, 8 k-points) on 16 vCPUs, summing to 4.2 min.", "r²SCAN single point, 3 runs: from 10 s (10 atoms, 108 k-points) to 37 s (20 atoms, 48 k-points) on 4 vCPUs (Intel Xeon), summing to 68 s.", "r²SCAN single point with band energies, 3 runs (cell with vacuum): from 2.7 min (60 atoms, 12 k-points, bands at 29 k-points) to 3.3 min (100 atoms, 8 k-points, bands at 22 k-points) on 16 vCPUs (Intel Xeon), summing to 8.7 min.", "r²SCAN single point with band energies, 2 runs (10 atoms, bands at 1 k-point): 7 s (4×4×4 k-mesh) and 8 s (50 k-points) on 4 vCPUs (Intel Xeon).", "HSE06 single point with band energies (10 atoms, 50 k-points, bands at 5 k-points): 14 s on 16 vCPUs (AMD EPYC).", "HSE06 single point (40 atoms, 6 k-points, cell with vacuum): 82 s on 16 vCPUs (Intel Xeon).", "Together these used 10 vCPU-hours.", "These runs were for 3 cuts of its faces together."]}}